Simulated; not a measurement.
{"formula": "Li2AlO(BO3)", "space_group": "P2_1/c", "property": "surface energy and band edges", "of": {"face": "(1 0 0)", "termination": "O, with Li at 0.35 Å beneath it as cut"}, "method": {"name": "r²SCAN on a slab, with HSE06 for the band edges that are marked so", "program": "dft", "known_error": "In our tests on ten faces, ionisation energies were on average 0.4 eV off in HSE06 and 0.8 in r²SCAN, and up to 1.1 and 1.7 too low (MgO), and seven faces' affinities 0.3 and 0.4 eV off on average, and up to 0.9 and 1.2; the surface energy is untested."}, "notes": ["The band edges are the crystal's own, and leave out the face's states in the gap.", "The cut breaks 15.4 Li–O (1.91 to 1.94 Å) bonds per nm², for the two new faces together.", "The slab is bare and stoichiometric. A learned potential (PET-OMat) chose its cut and starting positions, from which r²SCAN relaxed it, with its middle held. A reconstruction may have been missed.", "The remaining notes are on the crystal's structure and ground state.", "The gap in r²SCAN is typically 20 to 30% too narrow, by our tests."], "structure": {"cell": {"a": 6.282, "b": 5.049, "c": 10.27, "beta": 95.79}, "sites": [["Li", "4e", 0.1061, 0.1368, 0.2882], ["Li", "4e", 0.2257, 0.1714, 0.5721], ["Al", "4e", 0.4988, 0.6489, 0.658], ["B", "4e", 0.2013, 0.6773, 0.4409], ["O", "4e", 0.0505, 0.7022, 0.8598], ["O", "4e", 0.2642, 0.087, 0.9206], ["O", "4e", 0.3026, 0.6942, 0.0495], ["O", "4e", 0.3992, 0.1441, 0.2157]], "relaxed_in": "r²SCAN", "starting_structure": "a measured one from the Crystallography Open Database", "slab": {"atoms": 96, "thickness_A": 18.7, "surface_cell": {"a": 5.05, "b": 10.27, "gamma": 90.0}}}, "values": {"surface_energy_J_per_m2": 0.89, "ionisation_energy_eV": 7.25, "electron_affinity_eV": 1.58, "ionisation_energy_hse06_eV": 8.15, "electron_affinity_hse06_eV": 1.3, "gap_at_face_eV": 4.66, "filled_surface_states_above_valence_top_eV": 1.01, "tensile_surface_stress_averaged_over_directions_N_per_m": -0.9, "outer_atoms_move_out_from_slab_middle_A": {"O": -0.22}}, "ground_state": {"method": "r²SCAN", "program": "dft", "energy_above_hull_meV_per_atom": 13, "magnetic_order": "none"}, "run_times": {"this_property": ["The learned potential PET-OMat, first guess at the structure, which DFT may not use (32 atoms): 12 s on 4 vCPUs (AMD EPYC).", "The learned potential PET-OMat, screening and relaxations of candidate slabs, 4 runs: from 3.4 min (at most 128 atoms, 1 face) to 11 min (at most 128 atoms, 12 faces) on 16 vCPUs, summing to 29 min.", "r²SCAN relaxation in a fixed cell, 5 runs (cell with vacuum): from 18 s (64 atoms, 12 k-points, 7 steps) to 35 s (64 atoms, 8 k-points, 10 steps) on 16 vCPUs (AMD EPYC), summing to 2.4 min.", "r²SCAN single point, 7 runs (cell with vacuum): from 8 s (64 atoms, 6 k-points) to 33 s (96 atoms, 16 k-points) on 16 vCPUs (AMD EPYC), summing to 1.8 min.", "r²SCAN single point, 3 runs (32 atoms): from 16 s (32 k-points) to 17 s (48 k-points) on 4 vCPUs (AMD EPYC), summing to 50 s.", "r²SCAN single point with band energies, 2 runs (96 atoms, cell with vacuum): 39 s (8 k-points, bands at 18 k-points) and 56 s (16 k-points, bands at 29 k-points) on 16 vCPUs (AMD EPYC).", "r²SCAN single point with band energies, 2 runs (32 atoms, bands at 1 k-point): 11 s (18 k-points) and 15 s (24 k-points) on 4 vCPUs (AMD EPYC).", "HSE06 single point with band energies (32 atoms, 18 k-points, bands at 3 k-points): 17 s on 16 vCPUs (AMD EPYC).", "HSE06 single point, 2 runs (64 atoms, 6 k-points, cell with vacuum): 26 to 36 s each on 16 vCPUs (AMD EPYC).", "Together these used 9.6 vCPU-hours.", "These runs were for 3 cuts of its faces together."]}}